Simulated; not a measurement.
{"formula": "Tm2S3", "space_group": "Pnma", "property": "relaxed structure and formation energy", "method": {"name": "r²SCAN", "program": "our DFT code", "known_error": "On compounds of trivalent lanthanides with 4f in the core in our tests, it missed measured volumes by 1.5% and five formation enthalpies by 0.1 eV per atom on average. Its competing phases and elements may have used any of our builds. Put on one zero, their energies agreed within 0.13 meV per atom in nine of ten, but about one magnetic run in fifty ended in another state."}, "notes": ["A learned potential took the relaxation's first steps, and DFT finished it. No distortion of lower symmetry was looked for, except any that an order of spins or orbitals brings, so the crystal may be unstable against one.", "The hull is built from a list of measured and predicted phases of these elements, in the same method. Most of those were relaxed by a learned potential and then loosely by DFT, which in a few left the potential's cell as it was.", "A label such as Tm1 counts that element's sites, in the structure's order.", "The formation energy is relative to hcp Tm (taken without spin, though weak 5d moments would lower that metal by about 25 meV per atom in r²SCAN with 4f frozen) and orthorhombic S₈.", "A real form can lie above another if it is made at high pressure or temperature. DFT can also misrank two forms, as r²SCAN puts rutile above anatase, and hcp Co above bcc.", "Tm is calculated as trivalent, with its 4f electrons held in the core, so their moment and levels are left out. Its PAW file is pslibrary's, regenerated with an added f projector that was set by agreement with VASP.", "Holding 4f in the core leaves false steps in formation energy from one lanthanide to the next. The energy above the hull mostly cancels these steps. A frozen 4f shell overstates the lanthanides' contraction. In our r²SCAN tests against measured cells, insulators' volumes were typically 2% too large with Pr or Nd and 1 to 2% too small with Dy to Tm, against 0.5% too large with Y, La or Lu. Tm's empty 4f level may really lie below the conduction band, and narrow the gap."], "structure": {"cell": {"a": 10.459, "b": 3.796, "c": 10.377}, "sites": [["Tm", "4c", 0.0106, 0.25, 0.1868], ["Tm", "4c", 0.1916, 0.25, 0.5038], ["S", "4c", 0.1185, 0.25, 0.9442], ["S", "4c", 0.2736, 0.25, 0.1937], ["S", "4c", 0.4537, 0.25, 0.8728]], "relaxed_in": "r²SCAN", "before_relaxation": {"source": "a calculated one from the Materials Project", "space_group": "Pnma", "cell": {"a": 10.461, "b": 3.795, "c": 10.383}, "sites": [["Tm", "4c", 0.0104, 0.25, 0.187], ["Tm", "4c", 0.1917, 0.25, 0.5041], ["S", "4c", 0.1184, 0.25, 0.9443], ["S", "4c", 0.2734, 0.25, 0.1935], ["S", "4c", 0.4538, 0.25, 0.873]]}}, "values": {"formation_energy_eV_per_atom": -2.377, "energy_above_hull_meV_per_atom": 29, "band_gap_eV": 0.96, "gap_is_direct": true, "least_direct_gap_eV": 0.96, "density_g_per_cm3": 7.0, "volume_Å3_per_atom": 20.6, "magnetic_order_without_4f_moments": "none", "dimensions_of_bonding": 3, "is_polar": false, "nearest_neighbours_Å": {"Tm–S": 2.7}, "neighbours": {"Tm1": "7 S at 2.70 to 2.77 Å", "Tm2": "8 S (7 at 2.76 to 2.82 and 1 at 3.33 Å)", "S1": "5 Tm (2 at 2.70, 1 at 2.76 and 2 at 2.82 Å)", "S2": "5 Tm (4 at 2.75 to 2.77 and 1 at 3.33 Å)", "S3": "5 Tm (2 at 2.73, 2 at 2.79 and 1 at 2.80 Å)"}, "shortest_distances_of_other_pairs_Å": {"Tm–Tm": 3.8}, "lowest_mixture_of_other_formulas": [{"formula": "Tm15S22", "space_group": "C2/m", "share_of_atoms": 0.911, "formation_energy_eV_per_atom": -2.387, "structure_is_from": "the Materials Project"}, {"formula": "Tm10S19", "space_group": "P4_2/n", "share_of_atoms": 0.089, "formation_energy_eV_per_atom": -2.046, "structure_is_from": "the Materials Project"}], "energy_above_that_mixture_meV_per_atom": -21}, "measured": ["Measured on Tm2S3 (cubic): band gap 2.43 eV.", "Measured: density 6.83 g/cm³ (III, Sb2S3 type, single crystal, directly measured density).", "Measured on Tm2S3 (R-3c): volume 24.11 Å³/atom (diffraction)."], "notes_on_the_results": {"notes": ["Through its 7 S, Tm1 shares faces with 2 Tm, edges with 8 Tm, and corners with 6 Tm. Through its 8 S, Tm2 shares faces with 4 Tm, edges with 6 Tm, and corners with 8 Tm.", "The crystal lies 29 meV per atom above another structure of this formula, a measured one (COD 1537163) in space group Ia-3. That structure has a formation energy of −2.407 eV per atom and 24.3 Å³ per atom, and is listed with 40 atoms in its primitive cell. On its own mesh of k-points, that structure's gap is 2.6 eV in r²SCAN.", "The relaxed crystal is itself among the listed phases, one from the Materials Project, and the Materials Project or the COD lists a sample in its space group.", "No moments survive from a start with parallel spins.", "The band gap is direct, at Γ.", "At its size, the gap in r²SCAN is typically 20 to 40% too narrow, by our tests, and can be under half the real one."]}, "run_times": {"relaxation_and_ground_state": ["The learned potential PET-OMat, first guess at the structure, which DFT may not use (20 atoms): 9 s on 4 vCPUs (AMD EPYC).", "Our DFT code, r²SCAN single point, 3 runs (20 atoms): from 15 s (96 k-points) to 34 s (90 k-points) on 4 vCPUs, summing to 70 s.", "Our DFT code, r²SCAN relaxation (20 atoms, 60 k-points, 5 steps): 4 s on one H100 GPU.", "Our DFT code, r²SCAN single point with band energies (20 atoms, 72 k-points, bands at 87 k-points): 22 s on 16 vCPUs (Intel Xeon).", "Our DFT code, r²SCAN single point with band energies (20 atoms, 72 k-points, bands at 4 k-points): 26 s on 4 vCPUs (Intel Xeon Platinum 8488C).", "Together these used 13 vCPU-minutes and 4 s of an H100."]}}